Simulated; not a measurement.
{"formula": "CrNi15Al4", "space_group": "P4/mmm", "property": "magnetic moments under pressure", "method": {"name": "r²SCAN, from cells of slightly less and more volume with the shape and atoms relaxed, at 0 K", "program": "dft", "known_error": "In our tests of r²SCAN on three strongly magnetic metals, the net moment's fall with pressure was within 12% of the measured one in two of them, but three times too small in YFe₂, and in 29 crystals whose d ln m/d ln V was 1 or more, another meta-GGA found no magnetic order in half, and typically differed by a factor of two in the rest."}, "notes": ["The remaining notes are on the crystal's structure and ground state.", "r²SCAN puts the magnetic metals Cr, Fe and Co too low in energy beside many of their compounds, so one that has been made can seem unstable, most of all where that element is among its competing phases.", "r²SCAN can give a metal moments that are too large, or that the real one lacks, and can choose the wrong order."], "values": {"log_moment_slope_with_log_volume": 1.85, "hydrostatic_bulk_modulus_GPa": 201}, "structure": {"cell": {"a": 3.524, "c": 17.619}, "sites": [["Cr", "1a", 0, 0, 0], ["Ni", "1c", 0.5, 0.5, 0], ["Ni", "2e", 0, 0.5, 0.5], ["Ni", "2h", 0.5, 0.5, 0.1994], ["Ni", "2h", 0.5, 0.5, 0.3995], ["Ni", "4i", 0, 0.5, 0.0992], ["Ni", "4i", 0, 0.5, 0.2998], ["Al", "2g", 0, 0, 0.2008], ["Al", "2g", 0, 0, 0.4001]], "relaxed_in": "r²SCAN", "starting_structure": "a calculated one from the Materials Project"}, "ground_state": {"method": "r²SCAN", "program": "dft", "energy_above_hull_meV_per_atom": 2, "magnetic_order": "ferrimagnetic"}, "notes_on_the_results": {"notes": ["With 2% less and more volume (steps of 0.02 in ln V), and the shape and atoms relaxed, in the same magnetic order, the pressure changes by +4.21 and −3.83 GPa, which is a bulk modulus of 201 GPa. Each 1% of volume changes a by 0.34% and c by 0.32%.", "The integral of the spin density's size, which is 0.41 μB per atom, changes by −3.69% when squeezed and by +3.72% when stretched, so d ln m/d ln V is 1.85. The net moment changes by −0.033 and +0.034 μB per formula unit."]}, "run_times": {"this_property": ["r²SCAN relaxation in a fixed cell, 5 runs (20 atoms, 392 k-points, spin-polarised): from 46 s to 89 s (both of those: 3 steps) on 16 vCPUs, summing to 5.2 min."]}}